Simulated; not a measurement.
{"formula": "Pb2ZrTiO6", "space_group": "R3m", "property": "effective masses", "method": {"name": "r²SCAN without spin–orbit coupling or phonons, as the bare bands' conductivity masses, averaged over each edge's carriers at 300 K", "program": "The DFT code and BoltzTraP2 26.3.1", "known_error": "Without spin–orbit coupling, masses in compounds of Tl, Pb, Bi, Po or At can be far off, and in our tests on two lead chalcogenides were about four times the measured ones or more."}, "notes": ["A carrier's mass is the harmonic mean over directions.", "The distance to the next band is the least at one k-point, among the states within 0.1 eV of the edge.", "Spin–orbit coupling on its heavy atoms can change the masses markedly.", "Coordinates of k are in the reciprocal axes of the conventional cell.", "The remaining notes are on the crystal's structure and ground state.", "The gap in r²SCAN is typically 20 to 30% too narrow, by our tests."], "caution": "The crystal's structure or ground state is in some doubt; see the notes after the results.", "structure": {"cell": {"a": 5.735, "c": 14.244}, "sites": [["Pb", "3a", 0, 0, 0], ["Pb", "3a", 0, 0, 0.4976], ["Zr", "3a", 0, 0, 0.7297], ["Ti", "3a", 0, 0, 0.2297], ["O", "9b", 0.1667, 0.8333, 0.2937], ["O", "9b", 0.1768, 0.8232, 0.7988]], "relaxed_in": "r²SCAN", "starting_structure": "a calculated one from the Materials Project"}, "values": {"electron_mass_mₑ": 1.7, "electron_masses_by_direction_mₑ": {"in the ab plane": 1.8, "along c": 1.6}, "electron_density_of_states_mass_mₑ": 3.8, "effective_density_of_conduction_states_at_300_K_per_cm3": 1.9e+20, "conduction_bottom_at": "Γ", "distance_to_the_next_conduction_band_eV": 0.0, "hole_mass_mₑ": 0.71, "hole_masses_by_direction_mₑ": {"in the ab plane": 0.67, "along c": 0.81}, "hole_density_of_states_mass_mₑ": 1.8, "effective_density_of_valence_states_at_300_K_per_cm3": 6.3e+19, "valence_top_at": "zone-boundary point k = (0, 0.5, 1)", "distance_to_the_next_valence_band_eV": 0.37}, "ground_state": {"method": "r²SCAN", "program": "dft", "energy_above_hull_meV_per_atom": 31, "magnetic_order": "none"}, "notes_on_the_results": {"notes": ["Two bands meet at the conduction bottom.", "The remaining notes are on the crystal's structure and ground state.", "Another structure of this formula, one from the Materials Project in space group P4mm, lies 10 meV per atom below the crystal."]}, "run_times": {"this_property": ["r²SCAN single point with band energies, 2 runs (10 atoms, 4×4×4 k-mesh): 8 s (bands at 1 k-point) and 18 s (bands at 44 k-points) on 4 vCPUs.", "r²SCAN single point with band energies, 5 runs (10 atoms, 4×4×4 k-mesh): from 15 s (bands at 243 k-points) to 24 s (bands at 320 k-points) on 16 vCPUs, summing to 97 s.", "BoltzTraP2, band interpolation and Boltzmann transport (10 atoms, 6 bands, 776 irreducible k-points): 27 s on 4 vCPUs (Intel Xeon).", "Together these used 29 vCPU-minutes."]}}